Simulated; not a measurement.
{"material": "amorphous Hf₀.₈Y₀.₂O₁.₃₈N₀.₃₅ on GaN", "family": "amorphous insulators on GaN and silicon carbide", "design": {"channel": "GaN", "host": "Hf", "guest": "Y", "share": 0.2, "nitrogen": 0.2}, "what": "one periodic stack of amorphous Hf₀.₈Y₀.₂O₁.₃₈N₀.₃₅ and GaN(0001), with two interfaces", "formula": "Ga120Hf32Y8H18N136O61", "method": "Quenched from the melt with the learned potential PET-MAD, and partly relaxed in r²SCAN with the channel's inner planes held. The barriers use this stack's line-up, HSE06 edges for the channel, and dielectric-dependent PBE0 edges for the vibrating glass. The channel is two mirrored halves, whose backs are capped with hydrogen and face each other across a gap.", "check_against_measurements": {"summary": "Barriers for holes were compared with 18 photoemission values from three groups, mostly of simple oxides on GaN. A change of insulator within one group's values was 0.63 eV off, against 1.03 eV for predicting no change, but among the metal oxides alone it was hardly better than predicting no change. Barriers for electrons failed the same check (1.6 eV off, no better than no change), and oxynitrides, the interface's own dipole and the other properties are unchecked.", "properties": {"barrier for holes": {"bar": "missed, with an error in a change of 0.63 eV, where 0.5 was allowed and predicting no change gives 1.03", "least_change_taken_as_resolved": "0.65 eV"}}, "failed": {"barrier for electrons": "an error in a change of 1.63 eV, against a bar of 0.50 and 1.60 for predicting no change"}}, "known_limit": "Against 12 measured cases on GaN and SiC, ten of this method's conduction edges were within about 0.8 eV, as often high as low. MgO's was about 3 eV too low, and that of an oxide of Al and Ti 1.5 eV too high. So a change in the barrier for electrons between insulators was no better than predicting none.", "caveats": ["By our own rule, a cell is partly crystallised if its cations' strongest Bragg peak is over half a perfect crystal's. Glassy ones have 0.15 to 0.4 of it, and some lie between.", "The hybrid's gaps of these glasses can miss those of real films by about 2 eV either way. Silica's is 9.9 eV against a measured 8.9 (Afanas'ev and Stesmans, 2000), and MgO's barriers on GaN are 2.3 eV for holes and 0.1 for electrons, against a measured 1.2 and 2.8 (Supardan and colleagues, 2019)."], "against_photoemission": "This very pair wasn't compared. In the check's HfO₂ on GaN, the barrier for holes is 0.31 eV above the median of 2 series of measurements (whose values span 1.3 eV). Nitrogen moves the valence edge, and this design may miss by another amount.", "quench_ps": 13.8, "partly_crystallised": false, "strongest_bragg_peak_of_the_cations": 0.398, "barriers_ev": {"electrons": 0.998, "holes": 0.612}, "r2scan_gap_at_one_k_point_ev": 2.2, "largest_force_left_ev_angstrom": 0.057, "structure_from_learned_potential": {"lattice_angstrom": [[9.567, 5.524, 0.0], [-9.567, 5.524, 0.0], [0.0, 0.0, 44.751]], "sites_fractional": [["Ga", 0.9976, 0.496, 0.6263], ["Ga", 0.1599, 0.8265, 0.629], ["Ga", 0.9927, 0.9928, 0.629], ["Ga", 0.1604, 0.3262, 0.6267], ["Ga", 0.3292, 0.6598, 0.6263], ["Ga", 0.3263, 0.1601, 0.626], ["Ga", 0.495, 0.4948, 0.6255], ["Ga", 0.6632, 0.827, 0.6265], ["Ga", 0.4958, 0.9963, 0.6246], ["Ga", 0.6638, 0.3296, 0.6265], ["Ga", 0.8287, 0.6612, 0.6271], ["Ga", 0.8245, 0.1573, 0.6282], ["N", 0.1641, 0.6637, 0.6126], ["N", 0.3241, 0.9933, 0.6126], ["N", 0.1601, 0.1597, 0.6132], ["N", 0.3274, 0.4924, 0.6123], ["N", 0.4954, 0.8275, 0.6118], ["N", 0.4947, 0.3268, 0.6127], ["N", 0.6625, 0.6595, 0.6122], ["N", 0.8304, 0.9946, 0.6121], ["N", 0.6636, 0.165, 0.612], ["N", 0.8301, 0.4954, 0.613], ["N", 0.9953, 0.8284, 0.6137], ["N", 0.9949, 0.3267, 0.6132], ["Ga", 0.1665, 0.6669, 0.5691], ["Ga", 0.3315, 0.9985, 0.5689], ["Ga", 0.1653, 0.1654, 0.5692], ["Ga", 0.3324, 0.4991, 0.5686], ["Ga", 0.4998, 0.8324, 0.5686], ["Ga", 0.4995, 0.3323, 0.5688], ["Ga", 0.6667, 0.6663, 0.5687], ["Ga", 0.8334, 0.9995, 0.5692], ["Ga", 0.6672, 0.1669, 0.5687], ["Ga", 0.8331, 0.4996, 0.569], ["Ga", 0.9999, 0.8332, 0.5697], ["Ga", 0.999, 0.332, 0.5693], ["N", 0.0, 0.5, 0.5546], ["N", 0.1667, 0.8333, 0.5546], ["N", 0.0, 0.0, 0.5546], ["N", 0.1667, 0.3333, 0.5546], ["N", 0.3333, 0.6667, 0.5546], ["N", 0.3333, 0.1667, 0.5546], ["N", 0.5, 0.5, 0.5546], ["N", 0.6667, 0.8333, 0.5546], ["N", 0.5, 0.0, 0.5546], ["N", 0.6667, 0.3333, 0.5546], ["N", 0.8333, 0.6667, 0.5546], ["N", 0.8333, 0.1667, 0.5546], ["Ga", 0.0, 0.5, 0.5109], ["Ga", 0.1667, 0.8333, 0.5109], ["Ga", 0.0, 0.0, 0.5109], ["Ga", 0.1667, 0.3333, 0.5109], ["Ga", 0.3333, 0.6667, 0.5109], ["Ga", 0.3333, 0.1667, 0.5109], ["Ga", 0.5, 0.5, 0.5109], ["Ga", 0.6667, 0.8333, 0.5109], ["Ga", 0.5, 0.0, 0.5109], ["Ga", 0.6667, 0.3333, 0.5109], ["Ga", 0.8333, 0.6667, 0.5109], ["Ga", 0.8333, 0.1667, 0.5109], ["N", 0.1667, 0.6667, 0.4966], ["N", 0.3333, 1.0, 0.4966], ["N", 0.1667, 0.1667, 0.4966], ["N", 0.3333, 0.5, 0.4966], ["N", 0.5, 0.8333, 0.4966], ["N", 0.5, 0.3333, 0.4966], ["N", 0.6667, 0.6667, 0.4966], ["N", 0.8333, 1.0, 0.4966], ["N", 0.6667, 0.1667, 0.4966], ["N", 0.8333, 0.5, 0.4966], ["N", 0.0, 0.8333, 0.4966], ["N", 1.0, 0.3333, 0.4966], ["Ga", 0.1667, 0.6667, 0.4529], ["Ga", 0.3333, 1.0, 0.4529], ["Ga", 0.1667, 0.1667, 0.4529], ["Ga", 0.3333, 0.5, 0.4529], ["Ga", 0.5, 0.8333, 0.4529], ["Ga", 0.5, 0.3333, 0.4529], ["Ga", 0.6667, 0.6667, 0.4529], ["Ga", 0.8333, 1.0, 0.4529], ["Ga", 0.6667, 0.1667, 0.4529], ["Ga", 0.8333, 0.5, 0.4529], ["Ga", 0.0, 0.8333, 0.4529], ["Ga", 1.0, 0.3333, 0.4529], ["N", 0.0, 0.5, 0.4386], ["N", 0.1667, 0.8333, 0.4386], ["N", 0.0, 0.0, 0.4386], ["N", 0.1667, 0.3333, 0.4386], ["N", 0.3333, 0.6667, 0.4386], ["N", 0.3333, 0.1667, 0.4386], ["N", 0.5, 0.5, 0.4386], ["N", 0.6667, 0.8333, 0.4386], ["N", 0.5, 0.0, 0.4386], ["N", 0.6667, 0.3333, 0.4386], ["N", 0.8333, 0.6667, 0.4386], ["N", 0.8333, 0.1667, 0.4386], ["Ga", 0.0, 0.5, 0.3948], ["Ga", 0.1667, 0.8333, 0.3948], ["Ga", 0.0, 0.0, 0.3948], ["Ga", 0.1667, 0.3333, 0.3948], ["Ga", 0.3333, 0.6667, 0.3948], ["Ga", 0.3333, 0.1667, 0.3948], ["Ga", 0.5, 0.5, 0.3948], ["Ga", 0.6667, 0.8333, 0.3948], ["Ga", 0.5, 0.0, 0.3948], ["Ga", 0.6667, 0.3333, 0.3948], ["Ga", 0.8333, 0.6667, 0.3948], ["Ga", 0.8333, 0.1667, 0.3948], ["N", 0.1667, 0.6667, 0.3805], ["N", 0.3333, 1.0, 0.3805], ["N", 0.1667, 0.1667, 0.3805], ["N", 0.3333, 0.5, 0.3805], ["N", 0.5, 0.8333, 0.3805], ["N", 0.5, 0.3333, 0.3805], ["N", 0.6667, 0.6667, 0.3805], ["N", 0.8333, 1.0, 0.3805], ["N", 0.6667, 0.1667, 0.3805], ["N", 0.8333, 0.5, 0.3805], ["N", 0.0, 0.8333, 0.3805], ["N", 1.0, 0.3333, 0.3805], ["H", 0.3333, 1.0, 0.3577], ["H", 0.1667, 0.1667, 0.3577], ["H", 0.3333, 0.5, 0.3577], ["H", 0.5, 0.8333, 0.3577], ["H", 0.6667, 0.6667, 0.3577], ["H", 0.6667, 0.1667, 0.3577], ["H", 0.8333, 0.5, 0.3577], ["H", 0.0, 0.8333, 0.3577], ["H", 1.0, 0.3333, 0.3577], ["Ga", 0.0023, 0.503, 0.9984], ["Ga", 0.1683, 0.8344, 0.9999], ["Ga", 0.0018, 0.0023, 0.0002], ["Ga", 0.1657, 0.3351, 0.0003], ["Ga", 0.3325, 0.667, 0.0007], ["Ga", 0.3368, 0.1669, 0.9983], ["Ga", 0.5039, 0.5002, 0.9992], ["Ga", 0.6679, 0.8331, 0.0022], ["Ga", 0.4954, 0.996, 0.9995], ["Ga", 0.6678, 0.3341, 0.0015], ["Ga", 0.8361, 0.6716, 0.0014], ["Ga", 0.8305, 0.1642, 0.0008], ["N", 0.166, 0.6673, 0.0143], ["N", 0.3312, 0.9995, 0.0148], ["N", 0.1686, 0.1688, 0.014], ["N", 0.3348, 0.4998, 0.0136], ["N", 0.4999, 0.8324, 0.0148], ["N", 0.5006, 0.3333, 0.0143], ["N", 0.6679, 0.6667, 0.0154], ["N", 0.8354, 0.0016, 0.0148], ["N", 0.6654, 0.1649, 0.0144], ["N", 0.8364, 0.5025, 0.0139], ["N", 0.0039, 0.8376, 0.0145], ["N", 0.997, 0.3335, 0.0135], ["Ga", 0.1664, 0.667, 0.0579], ["Ga", 0.3331, 0.0002, 0.0579], ["Ga", 0.1675, 0.1669, 0.0576], ["Ga", 0.3338, 0.4999, 0.0577], ["Ga", 0.4997, 0.8335, 0.0582], ["Ga", 0.4995, 0.3332, 0.0579], ["Ga", 0.6665, 0.6662, 0.0585], ["Ga", 0.8341, 0.0005, 0.0584], ["Ga", 0.6662, 0.1661, 0.058], ["Ga", 0.8344, 0.5004, 0.0578], ["Ga", 0.0012, 0.8343, 0.0581], ["Ga", 0.9996, 0.3337, 0.0577], ["N", 0.0, 0.5, 0.0723], ["N", 0.1667, 0.8333, 0.0723], ["N", 0.0, 0.0, 0.0723], ["N", 0.1667, 0.3333, 0.0723], ["N", 0.3333, 0.6667, 0.0723], ["N", 0.3333, 0.1667, 0.0723], ["N", 0.5, 0.5, 0.0723], ["N", 0.6667, 0.8333, 0.0723], ["N", 0.5, 0.0, 0.0723], ["N", 0.6667, 0.3333, 0.0723], ["N", 0.8333, 0.6667, 0.0723], ["N", 0.8333, 0.1667, 0.0723], ["Ga", 0.0, 0.5, 0.1161], ["Ga", 0.1667, 0.8333, 0.1161], ["Ga", 0.0, 0.0, 0.1161], ["Ga", 0.1667, 0.3333, 0.1161], ["Ga", 0.3333, 0.6667, 0.1161], ["Ga", 0.3333, 0.1667, 0.1161], ["Ga", 0.5, 0.5, 0.1161], ["Ga", 0.6667, 0.8333, 0.1161], ["Ga", 0.5, 0.0, 0.1161], ["Ga", 0.6667, 0.3333, 0.1161], ["Ga", 0.8333, 0.6667, 0.1161], ["Ga", 0.8333, 0.1667, 0.1161], ["N", 0.1667, 0.6667, 0.1304], ["N", 0.3333, 1.0, 0.1304], ["N", 0.1667, 0.1667, 0.1304], ["N", 0.3333, 0.5, 0.1304], ["N", 0.5, 0.8333, 0.1304], ["N", 0.5, 0.3333, 0.1304], ["N", 0.6667, 0.6667, 0.1304], ["N", 0.8333, 1.0, 0.1304], ["N", 0.6667, 0.1667, 0.1304], ["N", 0.8333, 0.5, 0.1304], ["N", 0.0, 0.8333, 0.1304], ["N", 1.0, 0.3333, 0.1304], ["Ga", 0.1667, 0.6667, 0.1741], ["Ga", 0.3333, 1.0, 0.1741], ["Ga", 0.1667, 0.1667, 0.1741], ["Ga", 0.3333, 0.5, 0.1741], ["Ga", 0.5, 0.8333, 0.1741], ["Ga", 0.5, 0.3333, 0.1741], ["Ga", 0.6667, 0.6667, 0.1741], ["Ga", 0.8333, 1.0, 0.1741], ["Ga", 0.6667, 0.1667, 0.1741], ["Ga", 0.8333, 0.5, 0.1741], ["Ga", 0.0, 0.8333, 0.1741], ["Ga", 1.0, 0.3333, 0.1741], ["N", 0.0, 0.5, 0.1884], ["N", 0.1667, 0.8333, 0.1884], ["N", 0.0, 0.0, 0.1884], ["N", 0.1667, 0.3333, 0.1884], ["N", 0.3333, 0.6667, 0.1884], ["N", 0.3333, 0.1667, 0.1884], ["N", 0.5, 0.5, 0.1884], ["N", 0.6667, 0.8333, 0.1884], ["N", 0.5, 0.0, 0.1884], ["N", 0.6667, 0.3333, 0.1884], ["N", 0.8333, 0.6667, 0.1884], ["N", 0.8333, 0.1667, 0.1884], ["Ga", 0.0, 0.5, 0.2321], ["Ga", 0.1667, 0.8333, 0.2321], ["Ga", 0.0, 0.0, 0.2321], ["Ga", 0.1667, 0.3333, 0.2321], ["Ga", 0.3333, 0.6667, 0.2321], ["Ga", 0.3333, 0.1667, 0.2321], ["Ga", 0.5, 0.5, 0.2321], ["Ga", 0.6667, 0.8333, 0.2321], ["Ga", 0.5, 0.0, 0.2321], ["Ga", 0.6667, 0.3333, 0.2321], ["Ga", 0.8333, 0.6667, 0.2321], ["Ga", 0.8333, 0.1667, 0.2321], ["N", 0.1667, 0.6667, 0.2465], ["N", 0.3333, 1.0, 0.2465], ["N", 0.1667, 0.1667, 0.2465], ["N", 0.3333, 0.5, 0.2465], ["N", 0.5, 0.8333, 0.2465], ["N", 0.5, 0.3333, 0.2465], ["N", 0.6667, 0.6667, 0.2465], ["N", 0.8333, 1.0, 0.2465], ["N", 0.6667, 0.1667, 0.2465], ["N", 0.8333, 0.5, 0.2465], ["N", 0.0, 0.8333, 0.2465], ["N", 1.0, 0.3333, 0.2465], ["H", 0.3333, 1.0, 0.2692], ["H", 0.1667, 0.1667, 0.2692], ["H", 0.3333, 0.5, 0.2692], ["H", 0.5, 0.8333, 0.2692], ["H", 0.6667, 0.6667, 0.2692], ["H", 0.6667, 0.1667, 0.2692], ["H", 0.8333, 0.5, 0.2692], ["H", 0.0, 0.8333, 0.2692], ["H", 1.0, 0.3333, 0.2692], ["O", 0.1327, 0.7952, 0.6706], ["O", 0.5664, 0.342, 0.7251], ["N", 0.9366, 0.6459, 0.9054], ["Hf", 0.9502, 0.3068, 0.8244], ["N", 0.5097, 0.0397, 0.838], ["Hf", 0.4054, 0.1399, 0.8238], ["O", 0.8123, 0.1485, 0.9568], ["N", 0.5048, 0.0864, 0.9007], ["Hf", 0.661, 0.0019, 0.817], ["O", 0.0951, 0.516, 0.8333], ["O", 0.3046, 0.1894, 0.8568], ["O", 0.2015, 0.002, 0.8153], ["Hf", 0.8107, 0.9797, 0.9313], ["O", 0.6822, 0.3388, 0.9597], ["Hf", 0.8147, 0.98, 0.6891], ["O", 0.4983, 0.0684, 0.7275], ["Hf", 0.9982, 0.8162, 0.9301], ["O", 0.6417, 0.8897, 0.9031], ["Hf", 0.4658, 0.3842, 0.8747], ["O", 0.8337, 0.4037, 0.8435], ["Hf", 0.4468, 0.3844, 0.7569], ["N", 0.2911, 0.3161, 0.7253], ["O", 0.9983, 0.0082, 0.9578], ["O", 0.6425, 0.3339, 0.6694], ["O", 0.2855, 0.8855, 0.7762], ["N", 0.4833, 0.0022, 0.9583], ["O", 0.2569, 0.8311, 0.9035], ["Hf", 0.6201, 0.2258, 0.7557], ["O", 0.6002, 0.0558, 0.7776], ["O", 0.3277, 0.667, 0.9592], ["O", 0.3478, 0.6563, 0.9014], ["O", 0.0175, 0.3832, 0.78], ["O", 0.8096, 0.3211, 0.7327], ["Hf", 0.4507, 0.8747, 0.7549], ["Hf", 0.0002, 0.8392, 0.8219], ["Hf", 0.7097, 0.4888, 0.8157], ["O", 0.6081, 0.5671, 0.7846], ["O", 0.9975, 0.1727, 0.7261], ["O", 0.6803, 0.8422, 0.961], ["Hf", 0.1816, 0.1862, 0.937], ["O", 0.0117, 0.4974, 0.6675], ["Y", 0.9694, 0.7949, 0.7033], ["O", 0.1213, 0.7653, 0.8438], ["O", 0.152, 0.0195, 0.9078], ["O", 0.7684, 0.634, 0.7273], ["Hf", 0.6523, 0.2239, 0.8687], ["Hf", 0.1603, 0.3558, 0.7541], ["N", 0.4284, 0.2076, 0.7782], ["Hf", 0.2059, 0.71, 0.8087], ["Y", 0.4498, 0.8726, 0.878], ["Hf", 0.1624, 0.1458, 0.6959], ["O", 0.1438, 0.3224, 0.9588], ["N", 0.1606, 0.4828, 0.7206], ["Hf", 0.3254, 0.4807, 0.6943], ["Hf", 0.9363, 0.0384, 0.7656], ["N", 0.6563, 0.8207, 0.6683], ["N", 0.8317, 0.6573, 0.8411], ["Hf", 0.4701, 0.6462, 0.8083], ["Y", 0.983, 0.3312, 0.9279], ["O", 0.3351, 0.4558, 0.7808], ["Hf", 0.1639, 0.6535, 0.694], ["Y", 0.5065, 0.6761, 0.9337], ["O", 0.5347, 0.5217, 0.9587], ["Y", 0.2442, 0.5009, 0.8657], ["Y", 0.9441, 0.3178, 0.6964], ["Hf", 0.4893, 0.1524, 0.6883], ["N", 0.5634, 0.3315, 0.8395], ["O", 0.8556, 0.8503, 0.9098], ["O", 0.021, 0.6419, 0.725], ["O", 0.5118, 0.5695, 0.7233], ["O", 0.6108, 0.3573, 0.8964], ["O", 0.0837, 0.2751, 0.8484], ["N", 0.4868, 0.9995, 0.6662], ["O", 0.8601, 0.1118, 0.7971], ["O", 0.0173, 0.6434, 0.79], ["Hf", 0.6674, 0.7282, 0.7462], ["O", 0.1647, 0.8244, 0.9565], ["O", 0.0271, 0.511, 0.9569], ["O", 0.7803, 0.1521, 0.8468], ["O", 0.3518, 0.7014, 0.8374], ["O", 0.3213, 0.1539, 0.67], ["O", 0.7892, 0.2537, 0.9034], ["O", 0.1725, 0.3173, 0.6696], ["O", 0.5848, 0.582, 0.8974], ["O", 0.5952, 0.8621, 0.7253], ["O", 0.8126, 0.6411, 0.6688], ["O", 0.1567, 0.9999, 0.7244], ["Y", 0.7346, 0.7659, 0.8699], ["O", 0.1352, 0.1695, 0.7743], ["Hf", 0.1072, 0.1259, 0.8716], ["Hf", 0.9462, 0.4994, 0.7578], ["N", 0.8144, 0.1416, 0.6697], ["O", 0.7577, 0.4049, 0.7811], ["O", 0.6138, 0.8186, 0.7812], ["O", 0.0793, 0.5065, 0.8951], ["N", 0.3289, 0.6476, 0.6693], ["Hf", 0.2033, 0.0161, 0.7691], ["Hf", 0.6487, 0.5067, 0.6931], ["Hf", 0.1874, 0.6604, 0.9291], ["O", 0.2734, 0.3243, 0.8986], ["O", 0.3347, 0.7949, 0.7181], ["O", 0.4863, 0.4832, 0.6677], ["O", 0.8559, 0.6932, 0.9607], ["N", 0.98, 0.8909, 0.7795], ["N", 0.9925, 0.9898, 0.6723], ["Hf", 0.6432, 0.1668, 0.9374], ["O", 0.8416, 0.898, 0.7299], ["N", 0.3271, 0.1608, 0.9565], ["Y", 0.7056, 0.5159, 0.9316], ["O", 0.3467, 0.6942, 0.7805], ["Hf", 0.9725, 0.589, 0.8652], ["Hf", 0.4912, 0.8362, 0.6851], ["Hf", 0.3383, 0.0066, 0.9307], ["O", 0.4422, 0.514, 0.8438], ["O", 0.9602, 0.9545, 0.8505], ["O", 0.6186, 0.8222, 0.8379], ["O", 0.9925, 0.1451, 0.9076]]}, "structure_after_r2scan": {"lattice_angstrom": [[9.567, 5.524, 0.0], [-9.567, 5.524, 0.0], [0.0, 0.0, 44.751]], "sites_fractional": [["Ga", 0.9998, 0.4977, 0.6266], ["Ga", 0.1612, 0.8277, 0.629], ["Ga", 0.9945, 0.9945, 0.6294], ["Ga", 0.1625, 0.328, 0.6268], ["Ga", 0.3308, 0.6619, 0.6266], ["Ga", 0.3278, 0.1615, 0.6262], ["Ga", 0.4965, 0.4959, 0.6255], ["Ga", 0.6646, 0.8284, 0.6267], ["Ga", 0.4968, 0.9985, 0.6246], ["Ga", 0.6652, 0.331, 0.6264], ["Ga", 0.8303, 0.6626, 0.627], ["Ga", 0.8263, 0.159, 0.6284], ["N", 0.1655, 0.6653, 0.6127], ["N", 0.3249, 0.9947, 0.6126], ["N", 0.162, 0.1616, 0.6134], ["N", 0.3291, 0.4942, 0.6124], ["N", 0.4968, 0.8294, 0.6119], ["N", 0.496, 0.3279, 0.6127], ["N", 0.6638, 0.6607, 0.6122], ["N", 0.8319, 0.9959, 0.6123], ["N", 0.6652, 0.1666, 0.6119], ["N", 0.832, 0.4967, 0.613], ["N", 0.9967, 0.8297, 0.6137], ["N", 0.9969, 0.3286, 0.6133], ["Ga", 0.1668, 0.6672, 0.5692], ["Ga", 0.3314, 0.9987, 0.569], ["Ga", 0.1654, 0.1655, 0.5693], ["Ga", 0.3325, 0.4993, 0.5688], ["Ga", 0.4999, 0.8326, 0.5687], ["Ga", 0.4995, 0.3324, 0.5688], ["Ga", 0.6668, 0.6665, 0.5688], ["Ga", 0.8336, 0.9998, 0.5693], ["Ga", 0.6674, 0.167, 0.5688], ["Ga", 0.8333, 0.4998, 0.5691], ["Ga", 0.9999, 0.8335, 0.5698], ["Ga", 0.9993, 0.3323, 0.5694], ["N", 0.0, 0.5, 0.5546], ["N", 0.1667, 0.8333, 0.5546], ["N", 0.0, 0.0, 0.5546], ["N", 0.1667, 0.3333, 0.5546], ["N", 0.3333, 0.6667, 0.5546], ["N", 0.3333, 0.1667, 0.5546], ["N", 0.5, 0.5, 0.5546], ["N", 0.6667, 0.8333, 0.5546], ["N", 0.5, 0.0, 0.5546], ["N", 0.6667, 0.3333, 0.5546], ["N", 0.8333, 0.6667, 0.5546], ["N", 0.8333, 0.1667, 0.5546], ["Ga", 0.0, 0.5, 0.5109], ["Ga", 0.1667, 0.8333, 0.5109], ["Ga", 0.0, 0.0, 0.5109], ["Ga", 0.1667, 0.3333, 0.5109], ["Ga", 0.3333, 0.6667, 0.5109], ["Ga", 0.3333, 0.1667, 0.5109], ["Ga", 0.5, 0.5, 0.5109], ["Ga", 0.6667, 0.8333, 0.5109], ["Ga", 0.5, 0.0, 0.5109], ["Ga", 0.6667, 0.3333, 0.5109], ["Ga", 0.8333, 0.6667, 0.5109], ["Ga", 0.8333, 0.1667, 0.5109], ["N", 0.1667, 0.6667, 0.4966], ["N", 0.3333, 1.0, 0.4966], ["N", 0.1667, 0.1667, 0.4966], ["N", 0.3333, 0.5, 0.4966], ["N", 0.5, 0.8333, 0.4966], ["N", 0.5, 0.3333, 0.4966], ["N", 0.6667, 0.6667, 0.4966], ["N", 0.8333, 1.0, 0.4966], ["N", 0.6667, 0.1667, 0.4966], ["N", 0.8333, 0.5, 0.4966], ["N", 0.0, 0.8333, 0.4966], ["N", 1.0, 0.3333, 0.4966], ["Ga", 0.1667, 0.6667, 0.4529], ["Ga", 0.3333, 1.0, 0.4529], ["Ga", 0.1667, 0.1667, 0.4529], ["Ga", 0.3333, 0.5, 0.4529], ["Ga", 0.5, 0.8333, 0.4529], ["Ga", 0.5, 0.3333, 0.4529], ["Ga", 0.6667, 0.6667, 0.4529], ["Ga", 0.8333, 1.0, 0.4529], ["Ga", 0.6667, 0.1667, 0.4529], ["Ga", 0.8333, 0.5, 0.4529], ["Ga", 0.0, 0.8333, 0.4529], ["Ga", 1.0, 0.3333, 0.4529], ["N", 0.0, 0.5, 0.4386], ["N", 0.1667, 0.8333, 0.4386], ["N", 0.0, 0.0, 0.4386], ["N", 0.1667, 0.3333, 0.4386], ["N", 0.3333, 0.6667, 0.4386], ["N", 0.3333, 0.1667, 0.4386], ["N", 0.5, 0.5, 0.4386], ["N", 0.6667, 0.8333, 0.4386], ["N", 0.5, 0.0, 0.4386], ["N", 0.6667, 0.3333, 0.4386], ["N", 0.8333, 0.6667, 0.4386], ["N", 0.8333, 0.1667, 0.4386], ["Ga", 0.0, 0.5, 0.3948], ["Ga", 0.1667, 0.8333, 0.3948], ["Ga", 0.0, 0.0, 0.3948], ["Ga", 0.1667, 0.3333, 0.3948], ["Ga", 0.3333, 0.6667, 0.3948], ["Ga", 0.3333, 0.1667, 0.3948], ["Ga", 0.5, 0.5, 0.3948], ["Ga", 0.6667, 0.8333, 0.3948], ["Ga", 0.5, 0.0, 0.3948], ["Ga", 0.6667, 0.3333, 0.3948], ["Ga", 0.8333, 0.6667, 0.3948], ["Ga", 0.8333, 0.1667, 0.3948], ["N", 0.1667, 0.6667, 0.3805], ["N", 0.3333, 1.0, 0.3805], ["N", 0.1667, 0.1667, 0.3805], ["N", 0.3333, 0.5, 0.3805], ["N", 0.5, 0.8333, 0.3805], ["N", 0.5, 0.3333, 0.3805], ["N", 0.6667, 0.6667, 0.3805], ["N", 0.8333, 1.0, 0.3805], ["N", 0.6667, 0.1667, 0.3805], ["N", 0.8333, 0.5, 0.3805], ["N", 0.0, 0.8333, 0.3805], ["N", 1.0, 0.3333, 0.3805], ["H", 0.3333, 1.0, 0.3577], ["H", 0.1667, 0.1667, 0.3577], ["H", 0.3333, 0.5, 0.3577], ["H", 0.5, 0.8333, 0.3577], ["H", 0.6667, 0.6667, 0.3577], ["H", 0.6667, 0.1667, 0.3577], ["H", 0.8333, 0.5, 0.3577], ["H", 0.0, 0.8333, 0.3577], ["H", 1.0, 0.3333, 0.3577], ["Ga", 0.0054, 0.5068, 0.9983], ["Ga", 0.1715, 0.8379, 0.9999], ["Ga", 0.0049, 0.0061, 0.0001], ["Ga", 0.1684, 0.3382, 0.0005], ["Ga", 0.3352, 0.6701, 0.0006], ["Ga", 0.3396, 0.1707, 0.9986], ["Ga", 0.507, 0.5043, 0.9991], ["Ga", 0.6712, 0.8371, 0.0021], ["Ga", 0.4989, 0.0002, 0.999], ["Ga", 0.6708, 0.3387, 0.0014], ["Ga", 0.8395, 0.6759, 0.0013], ["Ga", 0.8338, 0.1681, 0.0006], ["N", 0.169, 0.6708, 0.0143], ["N", 0.3347, 0.0028, 0.0147], ["N", 0.1711, 0.1721, 0.0141], ["N", 0.3376, 0.5032, 0.0136], ["N", 0.5027, 0.8359, 0.0146], ["N", 0.5038, 0.3374, 0.0143], ["N", 0.6712, 0.6708, 0.0153], ["N", 0.8385, 0.0056, 0.0147], ["N", 0.6688, 0.1693, 0.0142], ["N", 0.8396, 0.5067, 0.0138], ["N", 0.0074, 0.8415, 0.0145], ["N", 0.9998, 0.3372, 0.0136], ["Ga", 0.1667, 0.6672, 0.0578], ["Ga", 0.3334, 0.0005, 0.0578], ["Ga", 0.1676, 0.1673, 0.0576], ["Ga", 0.3343, 0.5004, 0.0576], ["Ga", 0.5, 0.8339, 0.058], ["Ga", 0.4998, 0.3336, 0.0578], ["Ga", 0.6668, 0.6666, 0.0583], ["Ga", 0.8344, 0.0009, 0.0583], ["Ga", 0.6664, 0.1664, 0.0579], ["Ga", 0.8347, 0.5009, 0.0577], ["Ga", 0.0015, 0.8348, 0.0581], ["Ga", 0.9998, 0.334, 0.0576], ["N", 0.0, 0.5, 0.0723], ["N", 0.1667, 0.8333, 0.0723], ["N", 0.0, 0.0, 0.0723], ["N", 0.1667, 0.3333, 0.0723], ["N", 0.3333, 0.6667, 0.0723], ["N", 0.3333, 0.1667, 0.0723], ["N", 0.5, 0.5, 0.0723], ["N", 0.6667, 0.8333, 0.0723], ["N", 0.5, 0.0, 0.0723], ["N", 0.6667, 0.3333, 0.0723], ["N", 0.8333, 0.6667, 0.0723], ["N", 0.8333, 0.1667, 0.0723], ["Ga", 0.0, 0.5, 0.1161], ["Ga", 0.1667, 0.8333, 0.1161], ["Ga", 0.0, 0.0, 0.1161], ["Ga", 0.1667, 0.3333, 0.1161], ["Ga", 0.3333, 0.6667, 0.1161], ["Ga", 0.3333, 0.1667, 0.1161], ["Ga", 0.5, 0.5, 0.1161], ["Ga", 0.6667, 0.8333, 0.1161], ["Ga", 0.5, 0.0, 0.1161], ["Ga", 0.6667, 0.3333, 0.1161], ["Ga", 0.8333, 0.6667, 0.1161], ["Ga", 0.8333, 0.1667, 0.1161], ["N", 0.1667, 0.6667, 0.1304], ["N", 0.3333, 1.0, 0.1304], ["N", 0.1667, 0.1667, 0.1304], ["N", 0.3333, 0.5, 0.1304], ["N", 0.5, 0.8333, 0.1304], ["N", 0.5, 0.3333, 0.1304], ["N", 0.6667, 0.6667, 0.1304], ["N", 0.8333, 1.0, 0.1304], ["N", 0.6667, 0.1667, 0.1304], ["N", 0.8333, 0.5, 0.1304], ["N", 0.0, 0.8333, 0.1304], ["N", 1.0, 0.3333, 0.1304], ["Ga", 0.1667, 0.6667, 0.1741], ["Ga", 0.3333, 1.0, 0.1741], ["Ga", 0.1667, 0.1667, 0.1741], ["Ga", 0.3333, 0.5, 0.1741], ["Ga", 0.5, 0.8333, 0.1741], ["Ga", 0.5, 0.3333, 0.1741], ["Ga", 0.6667, 0.6667, 0.1741], ["Ga", 0.8333, 1.0, 0.1741], ["Ga", 0.6667, 0.1667, 0.1741], ["Ga", 0.8333, 0.5, 0.1741], ["Ga", 0.0, 0.8333, 0.1741], ["Ga", 1.0, 0.3333, 0.1741], ["N", 0.0, 0.5, 0.1884], ["N", 0.1667, 0.8333, 0.1884], ["N", 0.0, 0.0, 0.1884], ["N", 0.1667, 0.3333, 0.1884], ["N", 0.3333, 0.6667, 0.1884], ["N", 0.3333, 0.1667, 0.1884], ["N", 0.5, 0.5, 0.1884], ["N", 0.6667, 0.8333, 0.1884], ["N", 0.5, 0.0, 0.1884], ["N", 0.6667, 0.3333, 0.1884], ["N", 0.8333, 0.6667, 0.1884], ["N", 0.8333, 0.1667, 0.1884], ["Ga", 0.0, 0.5, 0.2321], ["Ga", 0.1667, 0.8333, 0.2321], ["Ga", 0.0, 0.0, 0.2321], ["Ga", 0.1667, 0.3333, 0.2321], ["Ga", 0.3333, 0.6667, 0.2321], ["Ga", 0.3333, 0.1667, 0.2321], ["Ga", 0.5, 0.5, 0.2321], ["Ga", 0.6667, 0.8333, 0.2321], ["Ga", 0.5, 0.0, 0.2321], ["Ga", 0.6667, 0.3333, 0.2321], ["Ga", 0.8333, 0.6667, 0.2321], ["Ga", 0.8333, 0.1667, 0.2321], ["N", 0.1667, 0.6667, 0.2465], ["N", 0.3333, 1.0, 0.2465], ["N", 0.1667, 0.1667, 0.2465], ["N", 0.3333, 0.5, 0.2465], ["N", 0.5, 0.8333, 0.2465], ["N", 0.5, 0.3333, 0.2465], ["N", 0.6667, 0.6667, 0.2465], ["N", 0.8333, 1.0, 0.2465], ["N", 0.6667, 0.1667, 0.2465], ["N", 0.8333, 0.5, 0.2465], ["N", 0.0, 0.8333, 0.2465], ["N", 1.0, 0.3333, 0.2465], ["H", 0.3333, 1.0, 0.2692], ["H", 0.1667, 0.1667, 0.2692], ["H", 0.3333, 0.5, 0.2692], ["H", 0.5, 0.8333, 0.2692], ["H", 0.6667, 0.6667, 0.2692], ["H", 0.6667, 0.1667, 0.2692], ["H", 0.8333, 0.5, 0.2692], ["H", 0.0, 0.8333, 0.2692], ["H", 1.0, 0.3333, 0.2692], ["O", 0.1365, 0.7996, 0.6705], ["O", 0.5715, 0.3465, 0.7247], ["N", 0.9476, 0.6539, 0.9058], ["Hf", 0.9583, 0.3161, 0.8247], ["N", 0.5196, 0.0518, 0.8382], ["Hf", 0.4132, 0.1507, 0.8237], ["O", 0.8192, 0.1562, 0.9568], ["N", 0.5127, 0.096, 0.9009], ["Hf", 0.6697, 0.0129, 0.8172], ["O", 0.102, 0.5247, 0.8339], ["O", 0.3136, 0.1998, 0.8571], ["O", 0.2076, 0.0141, 0.8157], ["Hf", 0.8172, 0.9864, 0.9311], ["O", 0.6862, 0.3463, 0.9597], ["Hf", 0.8156, 0.9836, 0.6897], ["O", 0.5026, 0.0726, 0.7274], ["Hf", 0.0055, 0.8242, 0.9301], ["O", 0.6494, 0.8989, 0.9029], ["Hf", 0.4742, 0.3949, 0.8746], ["O", 0.8406, 0.4138, 0.8429], ["Hf", 0.4546, 0.3929, 0.7568], ["N", 0.2977, 0.3231, 0.7252], ["O", 0.0037, 0.0143, 0.9578], ["O", 0.6438, 0.3364, 0.669], ["O", 0.2948, 0.8956, 0.7772], ["N", 0.4914, 0.0079, 0.9577], ["O", 0.2631, 0.8395, 0.9035], ["Hf", 0.6266, 0.2319, 0.7554], ["O", 0.607, 0.0641, 0.7778], ["O", 0.3313, 0.6707, 0.9592], ["O", 0.3551, 0.6664, 0.9014], ["O", 0.0264, 0.392, 0.7805], ["O", 0.816, 0.3267, 0.7325], ["Hf", 0.4582, 0.8812, 0.7553], ["Hf", 0.0078, 0.8499, 0.8224], ["Hf", 0.7198, 0.4972, 0.8156], ["O", 0.6174, 0.5766, 0.7844], ["O", 0.0033, 0.1779, 0.7261], ["O", 0.6866, 0.8496, 0.961], ["Hf", 0.1888, 0.194, 0.9368], ["O", 0.0169, 0.5018, 0.6676], ["Y", 0.9728, 0.7994, 0.7034], ["O", 0.1298, 0.7761, 0.8438], ["O", 0.1585, 0.0276, 0.9078], ["O", 0.772, 0.6375, 0.727], ["Hf", 0.6596, 0.2335, 0.8686], ["Hf", 0.1672, 0.3632, 0.7546], ["N", 0.435, 0.2151, 0.7777], ["Hf", 0.2119, 0.7177, 0.8088], ["Y", 0.4557, 0.8811, 0.8779], ["Hf", 0.1647, 0.1506, 0.6963], ["O", 0.1477, 0.326, 0.9591], ["N", 0.1651, 0.4888, 0.721], ["Hf", 0.3301, 0.4864, 0.6944], ["Hf", 0.9428, 0.0451, 0.7656], ["N", 0.6592, 0.8254, 0.6684], ["N", 0.8394, 0.6656, 0.8416], ["Hf", 0.4759, 0.6544, 0.8082], ["Y", 0.9899, 0.3384, 0.9275], ["O", 0.3426, 0.4625, 0.7809], ["Hf", 0.1679, 0.6587, 0.6944], ["Y", 0.5126, 0.6848, 0.9337], ["O", 0.5399, 0.5292, 0.9587], ["Y", 0.2522, 0.5102, 0.8659], ["Y", 0.9511, 0.3227, 0.6965], ["Hf", 0.4909, 0.1569, 0.6886], ["N", 0.5712, 0.3417, 0.8395], ["O", 0.8591, 0.8539, 0.9103], ["O", 0.0263, 0.6491, 0.7252], ["O", 0.5169, 0.5773, 0.7229], ["O", 0.6184, 0.3675, 0.8965], ["O", 0.092, 0.2841, 0.8482], ["N", 0.4892, 0.0051, 0.6661], ["O", 0.8687, 0.1205, 0.7972], ["O", 0.0225, 0.6469, 0.7902], ["Hf", 0.6737, 0.734, 0.746], ["O", 0.1711, 0.8308, 0.9567], ["O", 0.0323, 0.5168, 0.957], ["O", 0.7886, 0.1626, 0.8468], ["O", 0.3584, 0.7092, 0.8373], ["O", 0.3232, 0.1578, 0.67], ["O", 0.7966, 0.2638, 0.9035], ["O", 0.1761, 0.322, 0.6697], ["O", 0.5917, 0.5915, 0.8978], ["O", 0.6056, 0.8732, 0.7249], ["O", 0.8159, 0.644, 0.6685], ["O", 0.1618, 0.0055, 0.7245], ["Y", 0.7401, 0.7747, 0.8699], ["O", 0.1415, 0.1758, 0.7741], ["Hf", 0.1155, 0.1359, 0.8714], ["Hf", 0.9529, 0.5043, 0.7576], ["N", 0.8191, 0.1462, 0.6699], ["O", 0.7637, 0.4101, 0.7807], ["O", 0.616, 0.8247, 0.7805], ["O", 0.0869, 0.5139, 0.8952], ["N", 0.3339, 0.6543, 0.6695], ["Hf", 0.2107, 0.0244, 0.7692], ["Hf", 0.6521, 0.5107, 0.6929], ["Hf", 0.1921, 0.6676, 0.9289], ["O", 0.2798, 0.3333, 0.8987], ["O", 0.3408, 0.7978, 0.7187], ["O", 0.4892, 0.4864, 0.6675], ["O", 0.8627, 0.701, 0.9608], ["N", 0.9873, 0.8981, 0.7797], ["N", 0.994, 0.9928, 0.6726], ["Hf", 0.6511, 0.1763, 0.9374], ["O", 0.8492, 0.9025, 0.7301], ["N", 0.3311, 0.1658, 0.9568], ["Y", 0.7126, 0.5256, 0.9314], ["O", 0.3504, 0.6993, 0.7804], ["Hf", 0.9795, 0.599, 0.8649], ["Hf", 0.4949, 0.8429, 0.6854], ["Hf", 0.3457, 0.0144, 0.9306], ["O", 0.4511, 0.5245, 0.8439], ["O", 0.9659, 0.9633, 0.8511], ["O", 0.6268, 0.8324, 0.8375], ["O", 0.9985, 0.1516, 0.9075]]}, "definitions": "The barrier for holes is the channel's valence edge less the insulator's, and that for electrons is the insulator's conduction edge less the channel's. By our own rule, the glass's valence edge passes over one filled level for every 20 anions, which in oxides usually puts it 0.2 to 0.7 eV under the highest, and with nitrogen can put it further. Its conduction edge passes over up to as many empty levels that are spread over fewer than ten atoms.", "run_times": ["r²SCAN and HSE06 on the channel's crystal (4 atoms): 11 s on 16 vCPUs (Intel Xeon).", "melt, quench and vibrations of the glass with PET-MAD, 6 runs (101 atoms): 1,137 to 1,659 s each on 4 vCPUs (AMD EPYC, Intel Xeon).", "r²SCAN relaxation of the glass in the DFT code, 6 runs (101 atoms): 248 to 1,466 s each on 16 vCPUs (Intel Xeon).", "levels of the glass in the DFT code, once with HSE06 and twice with dielectric-dependent PBE0, 6 runs (101 atoms): 626 to 1,851 s each on 16 vCPUs (Intel Xeon).", "melt and quench of the insulator on the channel with PET-MAD, 10 runs (285 atoms): 1,179 to 1,441 s each on 16 vCPUs (AMD EPYC, Intel Xeon).", "r²SCAN relaxation of the stack in the DFT code, 10 runs (375 atoms): 516 to 1,378 s each on 16 vCPUs (Intel Xeon)."]}